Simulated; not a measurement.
{"formula": "HfRh3", "space_group": "Pm-3m", "property": "relaxed structure and ground state", "method": {"name": "optB86b-vdW", "program": "VASP 6.6.1", "in_general": "The crystal is relaxed with density functional theory in VASP, a plane-wave PAW code, using optB86b-vdW, a nonlocal van der Waals functional, with spin. DFT starts from a learned potential's guess (PET-MAD or PET-OMat) where that lies near the starting structure, and from the starting structure too where the guess goes far. A few collinear magnetic orders are tried wherever a moment survives, and the relaxation keeps the starting symmetry unless such an order lowers it. All this is at 0 K, for perfectly ordered crystals, without zero-point energy, spin–orbit coupling or a Hubbard U. VASP gives the energies, forces and stresses, and our own optimiser moves the atoms and the cell, with the stress corrected for the finite cutoff."}, "values": {"volume_Å3_per_atom": 15.01, "density_g_per_cm3": 13.48, "formation_energy_eV_per_atom": -0.752, "band_gap_eV": 0.0, "magnetic_order": "none"}, "structure": {"cell": {"a": 3.915}, "sites": [["Hf", "1a", 0, 0, 0], ["Rh", "3c", 0, 0.5, 0.5]], "relaxed_in": "optB86b-vdW", "starting_structure": "a measured one from the Crystallography Open Database", "before_relaxation": {"space_group": "Pm-3m", "cell": {"a": 3.911}, "sites": [["Hf", "1a", 0, 0, 0], ["Rh", "3c", 0, 0.5, 0.5]]}}, "measured": ["Measured at an unlisted temperature: a = 3.911 Å (Transactions of the American Institute of Mining, Metallurgical and Petroleum Engineers 215, 976, 1959; COD 1537856). The relaxed volume is 0.3% larger."], "notes_on_the_results": {"notes": ["Relaxed HfRh₃: space group Pm-3m, 4 atoms in the primitive cell, 15.01 Å³ per atom, 13.48 g/cm³", "Neighbours: Hf has 12 Rh at 2.77 Å [cuboctahedron]. Rh has 4 Hf at 2.77 Å and 8 Rh at 2.77 Å [cuboctahedron]. The shortest Hf–Hf distance is 3.92 Å.", "Formation energy: −0.752 eV per atom, from hcp Hf (space group P6_3/mmc) and fcc Rh (space group Fm-3m).", "Magnetism: no moments. No lower state came from starting with parallel spins.", "Band gap (optB86b-vdW): none, so it is a metal. The density of states at the Fermi level, averaged over about 0.1 eV, is 0.87 per eV per atom."]}, "run_times": {"this_calculation": ["VASP, optB86b-vdW single point, 3 runs (4 atoms, light settings): from 23 s (5×5×5 k-mesh, spin-polarised) to 48 s (500 k-points) on 16 vCPUs, summing to 99 s.", "The learned potential PET-OMat, finite-difference Hessian to precondition DFT's relaxation, 2 runs (4 atoms): 6 to 8 s each on 4 vCPUs (AMD EPYC).", "VASP, optB86b-vdW relaxation, 2 runs (4 atoms, 3 steps): 81 s (500 k-points) and 2.0 min (2,048 k-points) on 16 vCPUs (Intel Xeon).", "VASP, optB86b-vdW single point with band energies (4 atoms, 686 k-points, bands at 85 k-points): 40 s on 16 vCPUs (AMD EPYC).", "Together these used 92 vCPU-minutes."]}}